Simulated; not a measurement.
{"formula": "BaSr2As2", "space_group": "P-3m1", "property": "point defect", "of": {"defect": "Sr on Ba's site"}, "method": {"name": "r²SCAN+rVV10 supercell at one k-point, searched from several starting structures in PBEsol, corrected for its size, and set against HSE06's band edges", "program": "VASP 6.6.1, with our DFT code for the band edges and the permittivity, and pydefect 0.10.1 for the correction"}, "notes": ["Charges from +4 to −2 were calculated, in a supercell of 50 atoms whose images lie 11.9 Å apart. There, at one mean-value k-point, away from Γ, VASP relaxed 23 defect structures with PBEsol, and then, with r²SCAN+rVV10, the best at each charge that the defect held. A relaxation stops, often at its first step in the second functional, once it is predicted to gain under 4 meV more in the first or 8 meV in the second, and that gain is counted. One that runs out of steps may have up to 50 meV left. The size correction (after Kumagai and Oba) uses a static permittivity of 13.6 to 15.8 by axis.", "An electron that might trap itself beside it wasn't sought. Only the nearest neighbours are listed, so longer bonds may be left out.", "The remaining notes are on the crystal's structure and ground state.", "The gap in r²SCAN+rVV10 is typically 20 to 30% too narrow, by our tests."], "caution": "Some of these results are doubtful; see the notes after them.", "values": {"stable_charges": null, "transition_levels": null, "formation_energy_with_fermi_level_at_valence_band_top_eV": null, "formation_energy_with_fermi_level_in_mid_gap_eV": null}, "structure": {"cell": {"a": 5.116, "c": 7.905}, "sites": [["Ba", "1a", 0, 0, 0], ["Sr", "2d", "1/3", "2/3", 0.3496], ["As", "2d", "1/3", "2/3", 0.7591]], "relaxed_in": "r²SCAN+rVV10", "starting_structure": "a calculated one from the Alexandria database"}, "ground_state": {"method": "r²SCAN+rVV10", "program": "our DFT code", "energy_above_hull_meV_per_atom": 2, "magnetic_order": "none"}, "notes_on_the_results": {"notes": ["The band edges are HSE06's, by our DFT code, 2.0 eV apart. Aligned by the mean electrostatic potential, HSE06's valence-band top lies 0.21 eV below r²SCAN+rVV10's, and its conduction-band bottom 0.15 eV above r²SCAN+rVV10's, whose gap is 1.67 eV with the supercell's settings. Unless it is said below, a deep level stays put while those edges move, so its depth changes by that edge's shift.", "The defect's levels aren't settled, since at a charge of +4 and +3 the whole cell rearranged. Started from the same rearrangement, the perfect supercell gains nothing that matters in PBEsol, so the rearrangement is the defect's own, and reaches too far for this cell.", "The study goes on without counting those runs of the defect, so none of the numbers below is settled. That leaves no calculated state at a charge of +4 and +3, though one there may be stable. It may lie far lower, so any formation energy below may be far too high, and any charge beyond those that were calculated is a guess. As the Fermi level rises through the gap, the defect's charge goes from +1 to 0. (+1/0) lies 0.04 eV above the valence-band top and 1.98 eV below the conduction-band bottom: its hole traps itself on a single As (one with 2 Ba and 5 Sr neighbours), though it is at the point of spreading. That comes from the closed shell's own orbital, counted from the band edge, which avoids the self-interaction that spreads such a carrier. This level moves with that edge, so HSE06's shift is no part of its depth. In our tests a carrier that spreads this far over its neighbours came out 0.2 to 0.3 eV too deep in a cell of the usual size. This study doesn't try the perfect crystal, which may trap a hole as deeply by itself.", "At a charge of 0, it has 6 As at 3.47 Å and 6 Sr at 4.02 Å, where Ba had 6 As at 3.51 Å and 6 Sr at 4.04 Å. At a charge of +1 the defect has the trapped hole. 47% of its orbital is on one As, with 14% in all on two more As, up to 4.7 Å away. The first As's 5 bonds to Sr, of 3.06 to 3.48 Å, lengthen by between 0.09 and 0.21 Å, and its 2 bonds to Ba, of 3.51 Å, lengthen by 0.15 Å.", "Formation energy, not settled: 0.15 eV with the Fermi level in mid-gap (0.10 eV at the valence-band top and 0.15 eV at the conduction-band bottom), under the conditions of growth that favour the defect most, with chemical potentials, counted from the elements at 0 K, of −0.34 eV for Sr and −0.34 eV for Ba, in equilibrium with solid Ba₃As₂ (structure by analogy) and solid Sr₃As₂ (structure by analogy). These energies put the crystal 2 meV per atom above its competing phases of other formulas, which is within the functional's error, so it is taken as level with them, which narrows the chemical potentials' range or fixes them.", "At a charge of +4 and +3 at least one starting structure didn't settle, or rearranged the whole cell, and is left out.", "These further numbers aren't settled. States at a charge of +4 and +3 aren't counted, since the whole cell rearranged. If they are counted, then by r²SCAN+rVV10's own states, at +4, +3, +2, +1 and 0, without the trapped one, the uncounted state at a charge of +4 misses being stable by 0.60 eV, and the uncounted state at a charge of +3 misses being stable by 0.49 eV. The distortion that traps the hole costs 0.50 eV, so that its light would peak at 1.48 eV."], "on_the_method": {"known_error": "This sort of defect wasn't checked systematically, but donors' levels deeper than 0.1 eV were 0.4 eV from measured ones on average, and anion vacancies' 0.6 eV; formation energies were 0.5 eV off for Schottky and Frenkel pairs, nearly all in halides, and a like calculation of neutral oxygen vacancies was 0.8 eV off."}}, "run_times": {"this_property": ["Our DFT code, r²SCAN single point, 2 runs (5 atoms): 7 s (75 k-points) and 9 s (288 k-points) on 4 vCPUs (AMD EPYC).", "Our DFT code, r²SCAN single point with band energies, 4 runs (5 atoms, 75 k-points): from 8 s (bands at 21 k-points) to 12 s (bands at 61 k-points) on 4 vCPUs (AMD EPYC), summing to 38 s.", "Our DFT code, HSE06 single point with band energies (5 atoms, 75 k-points, bands at 3 k-points): 32 s on 16 vCPUs (AMD EPYC).", "Our DFT code, r²SCAN single point with band energies (5 atoms, 144 k-points, bands at 4 k-points): 6 s on 4 vCPUs (AMD EPYC).", "Our DFT code, r²SCAN DFPT Γ-point phonons, permittivity and Born charges with their ground state (5 atoms, 108 k-points, further k-points of its own for the field's response): 24 s on 16 vCPUs (AMD EPYC).", "pydefect, finite-size charge corrections, 25 runs: 2 to 3 s each on 4 vCPUs (Intel Xeon), summing to 55 s.", "Its runs, timed or not, include those on the perfect crystal, and any on an element, but not those behind its hull of competing phases."]}}